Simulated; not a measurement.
{"formula": "Cr(BF4)2", "space_group": "C2/m", "property": "electric field gradients and quadrupole couplings", "method": {"name": "r²SCAN+U+rVV10 (U = 1 eV on Cr)", "program": "dft", "known_error": "In our tests on 74 crystals, none a known magnet or with a U, 83 quadrupole couplings lay typically 10% from the measured ones, but small ones can be far off, and in four salts with nearly degenerate d orbitals Fe's Mössbauer splittings were mostly 1.6 to 3 times too large."}, "notes": ["The gradients are for atoms at rest. Vzz is the tensor's principal value of largest size. A coupling is the size of eQVzz/h, for the isotope's tabulated quadrupole moment Q (Stone, IAEA, INDC(NDS)-0833, 2021). A site's number counts its element's sites in the structure's order.", "The gradients are those of the magnetic state, whose order, uneven filling of the orbitals or slight distortion can give a site a gradient or an asymmetry that the structure's symmetry forbids. Where it makes a site's atoms differ, the largest is given. An NQR line leaves out the hyperfine field of that order, which would split it.", "The remaining notes are on the crystal's structure and ground state.", "In our tests on five chlorides and bromides, the gap in r²SCAN with a U was up to 1.5 eV too narrow. We have tested no fluoride, whose gap may be several eV too narrow.", "r²SCAN+U+rVV10 can choose the wrong magnetic order, or give one to a crystal that really has none."], "caution": "The crystal's structure or ground state is in some doubt; see the notes after the results.", "values": {"sites": {"Cr": {"Vzz_1e21_V_per_m2": 8.87, "asymmetry": 0.41, "isotope": "53Cr", "quadrupole_coupling_size_MHz": 32.2, "highest_NQR_line_MHz": 16.5}, "B": {"Vzz_1e21_V_per_m2": -0.77, "asymmetry": 0.8, "Vzz_axis": "towards a neighbouring F", "isotope": "11B", "quadrupole_coupling_size_MHz": 0.76, "highest_NQR_line_MHz": 0.418}, "F1": {"Vzz_1e21_V_per_m2": 17.0, "asymmetry": 0.11}, "F2": {"Vzz_1e21_V_per_m2": 15.0, "asymmetry": 0.1}, "F3": {"Vzz_1e21_V_per_m2": 13.3, "asymmetry": 0.38}}}, "structure": {"cell": {"a": 9.531, "b": 5.623, "c": 4.85, "beta": 106.05}, "sites": [["Cr", "2a", 0, 0, 0], ["B", "4i", 0.1995, 0, 0.6711], ["F", "4i", 0.1605, 0, 0.3599], ["F", "4i", 0.3466, 0, 0.77], ["F", "8j", 0.1321, 0.1974, 0.76]], "relaxed_in": "r²SCAN+U+rVV10 (U = 1 eV on Cr)", "starting_structure": "a calculated one from the Alexandria database"}, "ground_state": {"method": "r²SCAN+U+rVV10", "program": "dft", "energy_above_hull_meV_per_atom": 38, "magnetic_order": "antiferromagnetic", "kind_of_order_is_decided_in_this_method": false}, "notes_on_the_results": {"notes": ["By Löwdin's projections, B's p orbital along the axis of Vzz holds 0.53 electrons, and the two across it 0.51 each on average. These counts move charge from anions to cations, so they compare only between sites with like neighbours, and to about 0.03 electron. In our tests an imbalance of under 0.2 electron followed the gradient poorly.", "The remaining notes are on the crystal's structure and ground state.", "The crystal lies 38 meV per atom above another structure of this formula, one from our own calculations in space group C2/m too but with its atoms arranged differently.", "The magnetic order is undecided, since the lowest states are too close to rank with confidence.", "The gap depends on the order: in r²SCAN+U+rVV10 and on the same k-points, another state, with a net moment of 4.0 μB per formula unit, has a gap that is 0.05 eV narrower.", "The electrons with a U may settle in several states, and this is the lowest that a search found in this cell."]}, "run_times": {"this_property": ["r²SCAN+U+rVV10 single point with electric field gradients (22 atoms, 192 k-points, spin-polarised): 21 s on 16 vCPUs (AMD EPYC).", "r²SCAN+U+rVV10 single point (22 atoms, 192 k-points, spin-polarised): 28 s on 16 vCPUs (AMD EPYC).", "Together these used 13 vCPU-minutes."]}}